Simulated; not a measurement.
{"formula": "Pb2NdAl3O8", "space_group": "Pn-3m", "property": "band gap", "method": {"name": "HSE06, without phonons or spin–orbit coupling, but for the values that name the coupling", "program": "Our DFT code (and our DFT code for the ground state's spin–orbit coupling)", "known_error": "In our tests on 56 compounds of Tl, Pb or Bi, HSE06 without spin–orbit coupling missed the measured gap by 0.5 eV on average, and was usually too wide."}, "notes": ["HSE06's band edges were sought on its k-mesh, at points where the ground state's bands lie at or near their edges, and where its own levels pointed to a narrower gap. So a place that symmetry doesn't fix is usually taken from those bands, and is only rough.", "Real 4f levels can lie within the gap, and absorb light below it.", "In our tests on 16 gaps under 4 eV, HSE06 with the coupling was 0.2 eV narrower than measured on average, and it can be 1 eV narrower in an ionic crystal.", "Coordinates of k are in the reciprocal axes of the conventional cell.", "The remaining notes are on the crystal's structure and ground state.", "Nd is calculated as trivalent, with its 4f electrons held in the core, so their moment and levels are left out. Its PAW file is pslibrary's, regenerated with an added f projector that was set by agreement with VASP."], "values": {"band_gap_eV": 4.07, "gap_type": "indirect", "valence_top_at": "Γ", "conduction_bottom_at": "R", "least_direct_gap_eV": 4.37, "least_direct_gap_at": "near k = (0.49, 0.42, 0.39)", "band_gap_with_spin_orbit_eV": 3.54, "least_direct_gap_with_spin_orbit_eV": 3.82}, "structure": {"origin_choice": 2, "cell": {"a": 9.546}, "sites": [["Pb", "8e", 0.3827, 0.3827, 0.3827], ["Nd", "4b", 0, 0, 0], ["Al", "12f", 0.5, 0.25, 0.75], ["O", "8e", 0.1418, 0.1418, 0.1418], ["O", "24k", 0.0938, 0.0938, 0.7635]], "relaxed_in": "r²SCAN", "starting_structure": "a measured one from the Crystallography Open Database"}, "ground_state": {"method": "r²SCAN", "program": "Our DFT code, and our DFT code for spin–orbit coupling", "energy_above_hull_meV_per_atom": 16, "band_gap_eV": 3.36, "band_gap_with_spin_orbit_eV": 2.83, "magnetic_order_without_4f_moments": "none"}, "notes_on_the_results": {"notes": ["The gap with spin–orbit coupling is HSE06's, less the 0.53 eV that the coupling takes from the gap in r²SCAN on this structure. That is only an estimate. The least direct gap with it is estimated in the same way. HSE06 itself wasn't run with the coupling, which the build that ran it can't add with 4f electrons in the core.", "The remaining notes are on the crystal's structure and ground state.", "The earlier builds can't add it with PAW files that hold 4f electrons in the core. The two runs' gaps are 2.84 eV with the coupling and 3.37 eV without it, and the gap that is given adds that change to the ground state's own."]}, "run_times": {"this_property": ["Our DFT code, HSE06 single point with band energies (56 atoms, 2×2×2 k-mesh, bands at 1 k-point): 2.9 min on 32 vCPUs (AMD EPYC)."]}}